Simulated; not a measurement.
{"step": "Co(iPr-amd)2* → Co(CH3CH(CH2)NC(CH3)NCH(CH3)CH3)(iPr-amd)* + H*", "abbreviations": {"iPr-amd": "N,N'-diisopropylacetamidinate, C8H17N2"}, "face": "CoAl(110)", "about": "Part of a network of reactions for the thermal atomic layer deposition of CoAl on itself. The slab was cut from the crystal at rev-vdW-DF2's lattice (a = 2.839 Å), and is 6.2 Å thick, with its lowest 50% of atoms held and Al and Co outermost. It's the face that NiAl and RhAl have lowest in rev-vdW-DF2, and its surface energy is 5% above that of CoAl's own lowest, (210), at the middle of the film's range of chemical potentials. In rev-vdW-DF2's tests of this slab with Cl, CO and an adatom, a finer k-mesh than the energies' moved an energy of adsorption by up to 0.02 eV (0.8%), a wider cell (where the site was the same) by 0.006 eV (0.3%), and more held layers by 0.04 eV (1.9%), where the percentages are of those energies' mean size. The clean slab has no moment in rev-vdW-DF2, but r²SCAN+rVV10 has a magnetic state that is 41 meV an atom lower, which isn't used.", "method": "Plane-wave PAW DFT in our DFT code. rev-vdW-DF2 made the structures and vibrations, from starts that learned potentials proposed, and r²SCAN+rVV10, optB88-vdW and RPBE are single points on those structures. optB88-vdW is close kin to rev-vdW-DF2, so their agreement shows little, and RPBE has no dispersion, so it binds large fragments too weakly. A star marks what is adsorbed. Each fragment is alone in its cell on a clean face, where a film that grows is crowded and rough. Energies are electronic, with no zero-point energy unless they say so. The slab is Al56Co56, with its lowest 56 atoms held, in a cell of 1.60 nm² by 25 Å, with a dipole correction. Its k-mesh is 2×2 shifted for structures and 2×2 shifted for energies, which are extrapolated from a Gaussian smearing of 0.2 eV. Each energy had a search for lower electronic states. rev-vdW-DF2's also tested for a magnet, and the other methods have spin only where it found one. Wavenumbers are with the slab held still, so by the reduced mass the stretch of a bond to one of its atoms is too low, by up to about half where that atom is much the lighter. Reactants and products are each at their lowest found, and apart, from runs that aren't among those timed here. For a metal complex that any cycle doses, a whole silane, H2, O2, O3 and N2O, that is only among the forms in which it lands from the gas. Free molecules and solids were relaxed in rev-vdW-DF2 too, in cells and meshes of their own, and each method has one cutoff for them and the slab. Atoms count as bonded within 1.22 times the sum of their covalent radii plus 0.1 Å, and hollows of different stacking aren't told apart.", "search": "The learned potential PET-MAD began 18 scans and 40 guesses with the bonds half made, and refined the lowest, which it also tried at 24 other places. Another learned potential climbed from 32 copies of the lowest tops. DFT tried 3 of the lowest paths, and a lower one may exist. Moves between sites and conformers are taken to be faster than the step. One calculator jumped between all these structures, which is the likely cause of any warning on its trajectory's energy.", "known_errors": ["Against 15 barriers of small molecules on Ru, Rh, Ir and NiAl, derived from measurements (three are those of functionals that match molecular beams, one of them RPBE), the mean absolute error was 0.41 eV (46% of the mean size) in rev-vdW-DF2, 0.50 (55%) in r²SCAN+rVV10, 0.35 (39%) in optB88-vdW and 0.16 (18%) in RPBE. On average rev-vdW-DF2 put the 7 from the gas 0.56 eV (77%) too low, the 5 splittings on the surface 0.29 eV (31%) too low and the 3 recombinations 0.28 eV (22%) too high. In rev-vdW-DF2, 29 differences between them of over 0.2 eV (0.87 on average) were 58% off, and 86% had the right sign. So rev-vdW-DF2 missed our pass mark (0.2 eV and 25%, with differences under 50% off and 85% right in sign). RPBE met it. Trends between faces are barely tested. No measured case had a halogen, a precursor or a large ligand, or was on Mo or a silicide.", "In all 26 whole reactions that were checked against tabulated enthalpies (of metal halides, carbonyls and RuO₄), all four methods put the way from the gaseous precursor to the film too far uphill, by a mean 1.6 to 1.9 eV a molecule (47% to 57% of the mean size). Their spread doesn't show this error, and how it's shared among the steps is unknown.", "A random 162 steps were searched again on PET-MAD alone, about three times as hard and from another seed. In rev-vdW-DF2 its top was over 0.1 eV lower (about 14% of a typical barrier) in 24, and that much higher in 11. Only 10 of the lower ones were converged saddles that lead to the products, and those were at most 0.5 eV lower.", "As a test of the program alone, VASP made r²SCAN+rVV10 single points on the same structures for 1099 steps of smaller fragments without spin. Its barriers differed from our DFT code's by a mean 0.004 eV (0.6% of their mean size), and by at most 0.03."], "outcome": "The top is a saddle that was converged on DFT's forces, with a negative curvature along its mode. DFT relaxations from its two sides gave the structures before and after it. Those could stop at 0.05 eV/Å, so either may be a shelf and no true minimum.", "top_above_the_reactants_eV": {"rev-vdW-DF2": 0.47, "optB88-vdW": 0.77, "RPBE": 1.42}, "top_above_the_free_molecule_eV": {"rev-vdW-DF2": -2.28, "optB88-vdW": -2.18, "RPBE": 2.16, "range": "4.44 eV, 201% of their mean size (0.10 eV without RPBE)", "signs": "differ, but only by RPBE's"}, "reaction_energy_eV": {"rev-vdW-DF2": -1.08, "r²SCAN+rVV10": -1.19, "optB88-vdW": -0.88, "RPBE": -0.44, "range": "0.75 eV, 84% of their mean size (0.31 eV without RPBE)", "signs": "agree"}, "rates": {"about": "By transition-state theory, at kT/h over the highest in free energy of the top and the two sides, with no tunnelling, diffusion or count of equivalent paths. Where two fragments meet, a constant is per site, and is to be multiplied by both coverages. The adsorbate's atoms vibrate harmonically on a rigid slab, with imaginary modes and those under 50 cm⁻¹ raised to that, which understates the entropy of what is loosely bound.", "°C": [200, 300, 400], "forward": {"rev-vdW-DF2_zero_point_change_to_the_top_eV": -0.06, "rev-vdW-DF2_prefactor_over_the_top_at_300_°C_per_s": "1.3e+10", "log10_rate_constant_per_s": {"rev-vdW-DF2": [5.8, 6.5, 7.0], "r²SCAN+rVV10": [9.4, 9.5, 9.6], "optB88-vdW": [2.6, 3.9, 4.8], "RPBE": [-4.3, -1.8, -0.1], "range": [13.7, 11.3, 9.7], "range_without_RPBE": [6.8, 5.6, 4.8]}}, "backward": {"rev-vdW-DF2_zero_point_change_to_the_top_eV": 0.06, "rev-vdW-DF2_prefactor_over_the_top_at_300_°C_per_s": "3.9e+11", "log10_rate_constant_per_s": {"rev-vdW-DF2": [-5.5, -2.6, -0.5], "r²SCAN+rVV10": [-3.1, -0.6, 1.2], "optB88-vdW": [-6.6, -3.4, -1.2], "RPBE": [-8.8, -5.3, -2.8], "range": [5.7, 4.7, 4.0], "range_without_RPBE": [3.5, 2.8, 2.4]}}, "from_the_gas": {"about": "Of an ideal gas that is trapped at every collision, and then either leaves or takes this step, on 15 sites a nm².", "collisions_per_site_and_s_at_10_Pa": [4400.0, 4000.0, 3700.0], "log10_chance_per_collision": {"rev-vdW-DF2": [0.0, 0.0, 0.0], "optB88-vdW": [0.0, 0.0, 0.0], "RPBE": [-33.4, -29.6, -26.8], "range": [33.4, 29.6, 26.8], "range_without_RPBE": [0.0, 0.0, 0.0]}}}, "in_rev-vdW-DF2": {"apart": {"Co(iPr-amd)2*": "Co to 2 Al and 2 Co; N to 1 Al (×2)", "Co(CH3CH(CH2)NC(CH3)NCH(CH3)CH3)(iPr-amd)*": "Co to 2 Al and 2 Co; C to 1 Co; N to 1 Al (×2); N to 1 Co (×2)", "H*": "H to 2 Co"}, "along_the_path": {"before": {"eV_against_the_top_on_the_structures_mesh": -0.28, "parting_C14–H16_Å": 1.14, "bonded": "Co to 2 Al and 1 Co; N to 1 Al; H to 1 Co; C to 1 Co; N to 1 Co (×2)"}, "top": {"eV_against_the_top_on_the_structures_mesh": 0.0, "parting_C14–H16_Å": 1.48, "bonded": "Co to 2 Al and 1 Co; N to 1 Al; C to 1 Co (×2); H to 1 Co; N to 1 Co (×2)"}, "after": {"eV_against_the_top_on_the_structures_mesh": -0.6, "parting_C14–H16_Å": 2.33, "bonded": "Co to 2 Al and 1 Co; N to 1 Al; C to 1 Co (×2); H to 1 Al and 2 Co; N to 1 Co (×2)"}}, "at_the_top": {"bonds_to_the_slab_Å": {"Co1–Al(s)": [2.43, 2.91], "Co1–Co(s)": [2.55], "N7–Al(s)": [2.12], "C14–Co(s)": [2.14], "H16–Co(s)": [1.51], "C33–Co(s)": [2.06], "N34–Co(s)": [2.02], "N45–Co(s)": [2.04]}, "own_bonds_Å": {"C2–C6": 1.5, "Co1–N7": 2.06, "C6–N7": 1.39, "N7–C8": 1.5, "C8–C10": 1.53, "C8–C14": 1.53, "Co1–N18": 2.01, "C6–N18": 1.31, "N18–C19": 1.48, "C19–C21": 1.53, "C19–C25": 1.52, "C29–C33": 1.51, "Co1–N34": 1.93, "C33–N34": 1.47, "N34–C35": 1.51, "C35–C37": 1.54, "C35–C41": 1.53, "Co1–N45": 1.99, "C33–N45": 1.4, "N45–C46": 1.5, "C46–C48": 1.53, "C46–C52": 1.53}, "bader_charge_e": -1.3, "bader_charges_e": {"Co1": 0.48, "C2": -0.01, "C6": 0.96, "N7": -1.24, "C8": 0.31, "C10": 0.02, "C14": -0.18, "N18": -1.13, "C19": 0.34, "C21": 0.02, "C25": 0.01, "C29": 0.01, "C33": 0.49, "N34": -0.99, "C35": 0.3, "C37": -0.01, "C41": 0.01, "N45": -1.04, "C46": 0.31, "C48": 0.02, "C52": -0.0}, "work_function_eV": {"clean": 5.01, "with_it": 3.38}, "d_band_centre_of_the_bonded_atoms_when_clean_eV": -0.72, "moment_of_the_cell_μB": 0.74, "largest_move_of_a_slab_atom_Å": 0.33, "wavenumbers_cm-1": "933i 55 67 79 81 96 103 116 128 131 139 152 157 168 172 180 187 194 204 210 215 226 231 238 247 252 255 268 277 287 295 299 315 321 326 330 340 356 374 387 401 414 422 429 435 453 470 498 518 527 561 578 585 615 630 651 727 742 751 805 809 844 866 874 894 899 900 912 914 923 926 936 964 967 974 996 1006 1014 1046 1078 1081 1094 1098 1104 1107 1111 1125 1129 1132 1147 1159 1169 1252 1272 1278 1284 1294 1296 1316 1323 1329 1330 1335 1336 1346 1351 1352 1359 1360 1362 1372 1387 1400 1402 1406 1410 1413 1418 1420 1426 1431 1432 1438 1440 1446 1446 1449 1452 1455 1460 1540 1936 2770 2812 2840 2866 2877 2895 2905 2925 2931 2932 2937 2946 2947 2953 2964 2971 2975 2979 2996 3000 3007 3008 3011 3011 3015 3028 3029 3032 3033 3033 3037 3049 3061", "structure_Å": "Co1 0.00 0.00 2.11; C2 -3.71 0.85 3.24; H3 -4.39 0.38 2.50; H4 -3.98 0.47 4.24; H5 -3.90 1.93 3.23; C6 -2.30 0.54 2.86; N7 -1.93 -0.67 2.29; C8 -2.71 -1.85 2.79; H9 -3.77 -1.62 2.54; C10 -2.64 -2.07 4.31; H11 -2.75 -1.14 4.89; H12 -3.44 -2.75 4.61; H13 -1.69 -2.53 4.60; C14 -2.37 -3.16 2.07; H15 -1.67 -3.77 2.66; H16 -1.27 -2.76 1.16; H17 -3.29 -3.77 2.01; N18 -1.27 1.35 2.90; C19 -1.45 2.73 3.39; H20 -2.33 3.15 2.88; C21 -1.70 2.75 4.91; H22 -1.84 3.79 5.25; H23 -0.83 2.33 5.45; H24 -2.59 2.17 5.19; C25 -0.28 3.65 3.06; H26 0.07 3.49 2.02; H27 -0.59 4.70 3.14; H28 0.57 3.50 3.74; C29 3.58 -1.24 2.74; H30 4.44 -0.61 2.53; H31 3.85 -2.26 2.43; H32 3.42 -1.24 3.83; C33 2.36 -0.76 1.98; N34 1.13 -1.56 1.94; C35 0.90 -2.56 3.04; H36 -0.09 -2.95 2.79; C37 1.84 -3.77 3.13; H38 1.28 -4.60 3.59; H39 2.73 -3.58 3.73; H40 2.16 -4.12 2.13; C41 0.79 -1.90 4.43; H42 0.09 -1.05 4.43; H43 1.76 -1.55 4.80; H44 0.42 -2.65 5.15; N45 1.91 0.56 2.02; C46 2.48 1.62 2.91; H47 2.03 2.55 2.51; C48 1.99 1.43 4.35; H49 2.22 2.33 4.94; H50 2.49 0.58 4.83; H51 0.90 1.25 4.39; C52 4.00 1.83 2.94; H53 4.20 2.87 3.23; H54 4.46 1.68 1.94; H55 4.51 1.16 3.65; Al(s) 0.19 1.07 -0.06; Al(s) -2.08 -0.61 0.18; Co(s) 0.36 -1.51 0.08; Co(s) -2.10 -3.12 -0.05; Co(s) 2.53 0.13 0.13"}}, "notes": ["Whatever has over nine atoms other than H is in a wider cell than the rest. Each energy is taken against its own cell's clean slab.", "In RPBE the reactant lies above the free molecule at this structure, so that method's rates here mean little."], "doubts": ["Some of these results are doubtful; see the notes after them."], "notes_on_the_results": {"doubts": ["Co(iPr-amd)2* has a moment, but r²SCAN+rVV10 would make the whole slab a magnet. So that method ran without spin, and its energy includes rev-vdW-DF2's change with spin, of -0.14 eV.", "Co(iPr-amd)2* had the program's warning on its electronic state: unconfirmed state.", "Co(CH3CH(CH2)NC(CH3)NCH(CH3)CH3)(iPr-amd)* has a moment, but r²SCAN+rVV10 would make the whole slab a magnet. So that method ran without spin, and its energy includes rev-vdW-DF2's change with spin, of -0.19 eV.", "The top has a moment, but r²SCAN+rVV10 would make the whole slab a magnet. So that method ran without spin, and its energy includes rev-vdW-DF2's change with spin, of -0.01 eV.", "Each method takes the free molecule at its own lowest spin, with 1 unpaired electron in rev-vdW-DF2, but 3 in r²SCAN+rVV10 and 3 in RPBE. On the surface they all began from rev-vdW-DF2's spin, so one that favours another may bind it too weakly, by up to several tenths of an eV."]}, "run_times": ["a search for a fragment's poses with the learned potential PET-MAD (167 atoms): 3,396 s on 16 vCPUs (AMD EPYC).", "a search for a step's saddles with the learned potential PET-MAD (167 atoms): 946 s on 16 vCPUs (AMD EPYC).", "rev-vdW-DF2 search for a saddle and its ends in our DFT code, with the learned potential PET-MAD choosing the steps, 2 runs (167 atoms): 1,332 to 6,333 s each on 16 vCPUs (AMD EPYC, Intel Xeon).", "rev-vdW-DF2 relaxation of a slab in our DFT code (112 atoms): 90 s on 16 vCPUs (AMD EPYC).", "rev-vdW-DF2 single point on a slab in our DFT code, with a search for lower electronic states, 4 runs (112 to 167 atoms): 39 to 1,144 s each on 16 vCPUs (AMD EPYC).", "r²SCAN+rVV10 single point on a slab in our DFT code, with a search for lower electronic states, 2 runs (112 to 167 atoms): 229 s each on 16 vCPUs (AMD EPYC).", "optB88-vdW single point on a slab in our DFT code, with a search for lower electronic states, 2 runs (112 to 167 atoms): 59 to 5,034 s each on 16 vCPUs (AMD EPYC).", "RPBE single point on a slab in our DFT code, with a search for lower electronic states, 2 runs (112 to 167 atoms): 37 to 1,348 s each on 16 vCPUs (AMD EPYC).", "searches for saddles and their ends with a learned potential, and not DFT (167 atoms): 43 s on one shared H100.", "rev-vdW-DF2 force constants of an adsorbate by finite differences in our DFT code, 10 runs (167 atoms): 1,411 to 4,446 s each on 16 vCPUs (AMD EPYC, Intel Xeon)."]}